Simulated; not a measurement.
{"material": "amorphous Si₅₆Al₂₄B₂₀ oxynitride with 49% N", "family": "silicate glasses and oxynitrides", "design": {"base": "Si", "second": "Al", "second_percent": 24, "third": "B", "third_percent": 20, "fourth": null, "fourth_percent": 0, "nitrogen": 49}, "nominal_atomic_percent": {"Al": 9.88, "B": 8.23, "N": 28.83, "O": 30.01, "Si": 23.05}, "method": "One cell of this glass, which learned potentials quenched from the melt and DFT then relaxed. One cell's values scatter about the glass's. Springs kept the hot anions from pairing. So fast a quench leaves more disorder than a real glass has, and the composition may really crystallise or unmix. VASP then calculated the cells in r²SCAN+rVV10 at one k-point, without spin. A learned potential proposes how the ions follow a strain or a field, and directions in which it slides are pinned. That can leave one cell's modulus a fifth too high. The moduli are Voigt's averages, an upper bound. Neighbours are counted within 1.32 times the cation's usual distance to its three nearest anions, and their means are over the cations. The mean bond length averages each kind of bond's median. The formation energy is from the elements' crystals and molecules, with no correction. The electrons' responses are plain r²SCAN's. The spectrum is of independent electrons on a finer mesh, with the empty bands raised by HSE06's shift. Tauc's line is fitted where α is 30,000 to 200,000 per cm, and no gap is given where it ends well below the cells' lowest transitions. The index is at 633 nm, from ε∞ in a finite field, with that spectrum's dispersion.", "check_against_measurements": {"summary": "Against measurements on dense films and bulk glasses of oxides and oxynitrides, this method's mean error, and its root-mean-square error in a change, were: density 1% low and 5% (45 cases); Young's modulus 18% low and 21% (29 cases); index 1% high and 3% (34 cases); dielectric constant κ 3% low and 37% (76 cases); Tauc gap 13% low and 23% (31 cases, and 1 with no value). Over amorphous materials of all sorts, they were 1% high and 2% for 50 bond lengths, and 1% high and 13% for 53 coordination numbers. No formation energy or thermal conductivity was compared.", "properties": {"density": {"bar": "met", "least_change_taken_as_resolved": "12%"}, "Young's modulus": {"bar": "missed, with an error in a change of 21% (23% among films), against a bar of 11% and 64% for predicting no change", "least_change_taken_as_resolved": "26%"}, "refractive index": {"bar": "missed, with an error in a change of 4.1% among films, against a bar of 3.5% and 19% for predicting no change", "least_change_taken_as_resolved": "7%"}, "dielectric constant κ": {"bar": "missed, with an error in a change of 37% (45% among films), against a bar of 15% and 90% for predicting no change", "least_change_taken_as_resolved": "45%"}, "Tauc gap": {"bar": "missed, with an error in a change of 23%, against a bar of 9% and 39% for predicting no change", "least_change_taken_as_resolved": "26%"}, "mean bond length": {"bar": "missed, with an error in a change of 2.7% among films, against a bar of 2% and 22% for predicting no change", "least_change_taken_as_resolved": "4%"}, "mean coordination number": {"bar": "missed, with an error in a change of 13% (15% among films), against a bar of 10% and 69% for predicting no change", "least_change_taken_as_resolved": "17%"}}}, "caution": "Some of these results are doubtful; see the notes after them.", "atoms_in_the_cell": {"Al": 10, "B": 8, "N": 28, "O": 29, "Si": 22}, "density_g_per_cm3": 2.681, "youngs_modulus_gpa": 143.918, "mean_coordination": 3.875, "mean_bond_length_angstrom": 1.691, "formation_energy_ev_per_atom": -1.936, "static_dielectric_constant": 6.926, "refractive_index": 1.768, "tauc_gap_ev": 5.267, "bulk_modulus_gpa": 98.957, "shear_modulus_gpa": 57.219, "electronic_dielectric_constant": 3.058, "hse06_gap_between_levels_at_gamma_ev": 4.328, "failures": [], "structure_from_the_learned_potential": {"cubic_cell_side_angstrom": 10.431, "positions_angstrom": {"Al": [[0.417, 8.328, 3.332], [1.136, 1.684, 7.334], [6.001, 3.968, 4.888], [10.405, 1.322, 9.793], [9.198, 8.046, 5.526], [10.179, 1.834, 4.18], [6.221, 9.76, 1.494], [8.99, 0.451, 7.336], [3.137, 3.703, 3.92], [4.0, 6.55, 4.713]], "B": [[10.187, 6.372, 2.068], [0.884, 9.701, 7.511], [5.218, 2.913, 9.698], [10.046, 3.657, 8.267], [2.442, 6.67, 2.066], [8.447, 7.887, 2.569], [3.212, 3.417, 8.393], [2.436, 1.195, 3.944]], "N": [[7.982, 7.048, 6.571], [3.265, 5.939, 1.049], [9.03, 7.108, 1.454], [0.742, 8.179, 7.583], [9.176, 4.183, 7.382], [3.354, 2.03, 4.678], [7.237, 8.619, 2.455], [5.415, 3.862, 0.278], [4.891, 0.829, 6.97], [10.299, 6.036, 5.689], [6.366, 2.186, 9.059], [0.089, 0.238, 8.281], [2.565, 10.172, 3.816], [8.441, 1.298, 3.753], [5.681, 7.388, 4.821], [3.272, 4.837, 8.633], [1.686, 0.018, 6.581], [6.329, 9.975, 4.952], [7.655, 1.669, 6.482], [0.424, 2.836, 8.857], [2.655, 2.753, 7.223], [1.179, 8.273, 5.013], [2.853, 6.483, 6.244], [9.161, 7.865, 3.783], [5.936, 8.675, 7.414], [4.95, 9.393, 2.681], [1.079, 6.943, 2.164], [7.677, 4.42, 5.481]], "O": [[1.783, 4.766, 4.161], [7.743, 10.304, 8.55], [5.309, 3.119, 6.458], [3.581, 3.605, 2.268], [8.833, 9.846, 5.875], [1.312, 6.353, 9.667], [5.373, 6.039, 7.092], [7.699, 5.314, 10.431], [8.753, 1.358, 10.333], [10.037, 1.805, 6.122], [3.678, 7.184, 8.897], [3.245, 7.393, 3.133], [1.289, 1.785, 3.473], [7.791, 3.398, 1.813], [2.667, 9.22, 1.258], [6.161, 2.659, 3.712], [3.979, 2.6, 9.213], [9.92, 5.267, 2.847], [6.132, 10.045, 10.141], [6.754, 1.097, 1.428], [5.839, 5.31, 2.105], [4.456, 4.814, 4.535], [7.144, 7.803, 9.79], [1.189, 0.842, 0.449], [9.391, 6.893, 9.173], [0.528, 8.798, 10.243], [3.822, 9.05, 5.809], [9.904, 3.546, 4.663], [0.257, 9.698, 2.298]], "Si": [[6.103, 8.69, 3.753], [2.31, 9.514, 5.353], [1.136, 9.772, 0.97], [7.726, 0.454, 5.069], [6.297, 7.243, 6.441], [6.151, 1.928, 7.355], [4.41, 4.675, 1.456], [8.678, 5.538, 6.354], [6.703, 9.042, 8.87], [0.413, 7.605, 9.192], [6.828, 4.478, 1.06], [7.231, 1.034, 10.025], [0.214, 4.98, 4.282], [8.751, 3.119, 6.025], [7.289, 2.12, 2.703], [5.201, 9.759, 6.285], [8.318, 6.808, 10.375], [3.866, 2.07, 6.27], [3.354, 9.145, 2.711], [1.254, 7.091, 6.225], [3.808, 6.131, 7.607], [2.885, 6.05, 9.814]]}}, "structure_relaxed_by_dft": {"cubic_cell_side_angstrom": 10.427, "positions_angstrom": {"Al": [[0.42, 8.315, 3.322], [1.124, 1.682, 7.324], [5.994, 3.978, 4.9], [10.41, 1.319, 9.794], [9.189, 8.046, 5.514], [10.169, 1.842, 4.186], [6.217, 9.758, 1.497], [8.989, 0.444, 7.327], [3.13, 3.706, 3.927], [4.001, 6.552, 4.712]], "B": [[10.179, 6.363, 2.056], [0.895, 9.702, 7.503], [5.213, 2.91, 9.694], [10.056, 3.679, 8.278], [2.436, 6.664, 2.067], [8.441, 7.879, 2.565], [3.199, 3.413, 8.384], [2.444, 1.2, 3.939]], "N": [[7.98, 7.06, 6.574], [3.263, 5.935, 1.053], [9.02, 7.098, 1.447], [0.744, 8.178, 7.577], [9.172, 4.194, 7.394], [3.375, 2.024, 4.668], [7.239, 8.626, 2.458], [5.412, 3.851, 0.284], [4.888, 0.829, 6.973], [10.287, 6.034, 5.687], [6.372, 2.19, 9.058], [0.093, 0.246, 8.273], [2.558, 10.173, 3.8], [8.441, 1.29, 3.745], [5.684, 7.386, 4.826], [3.265, 4.832, 8.631], [1.691, 0.025, 6.567], [6.326, 9.972, 4.964], [7.652, 1.67, 6.479], [0.42, 2.832, 8.854], [2.642, 2.753, 7.213], [1.177, 8.27, 5.003], [2.854, 6.484, 6.242], [9.165, 7.845, 3.773], [5.911, 8.661, 7.422], [4.951, 9.398, 2.689], [1.077, 6.926, 2.157], [7.659, 4.424, 5.515]], "O": [[1.767, 4.745, 4.177], [7.742, 10.285, 8.517], [5.303, 3.122, 6.46], [3.573, 3.6, 2.274], [8.844, 9.845, 5.857], [1.308, 6.349, 9.655], [5.373, 6.026, 7.095], [7.695, 5.302, 10.406], [8.76, 1.311, 10.345], [10.031, 1.817, 6.124], [3.68, 7.18, 8.897], [3.244, 7.397, 3.143], [1.289, 1.806, 3.5], [7.798, 3.396, 1.805], [2.678, 9.212, 1.246], [6.171, 2.667, 3.725], [3.981, 2.592, 9.191], [9.912, 5.258, 2.843], [6.143, 10.048, 10.138], [6.745, 1.105, 1.431], [5.845, 5.308, 2.104], [4.45, 4.815, 4.535], [7.139, 7.806, 9.799], [1.213, 0.847, 0.444], [9.383, 6.894, 9.157], [0.531, 8.8, 10.23], [3.823, 9.053, 5.783], [9.86, 3.547, 4.653], [0.265, 9.686, 2.29]], "Si": [[6.104, 8.688, 3.757], [2.31, 9.512, 5.34], [1.151, 9.769, 0.96], [7.724, 0.453, 5.062], [6.292, 7.237, 6.445], [6.146, 1.931, 7.355], [4.407, 4.67, 1.46], [8.67, 5.543, 6.373], [6.7, 9.038, 8.863], [0.414, 7.604, 9.178], [6.83, 4.474, 1.054], [7.224, 1.048, 10.043], [0.198, 4.976, 4.284], [8.737, 3.124, 6.036], [7.294, 2.126, 2.708], [5.196, 9.753, 6.289], [8.315, 6.801, 10.364], [3.859, 2.067, 6.267], [3.358, 9.139, 2.706], [1.25, 7.088, 6.218], [3.805, 6.126, 7.604], [2.882, 6.042, 9.813]]}}, "notes_on_the_results": {"known_limit": "Over the 6 cells of amorphous Si₅₆Al₂₄B₂₀ oxynitride with 49% N, 9 of the 49 B atoms have only two neighbours. The learned potential's fast quench often leaves such atoms, so boron's coordination here, and the properties that depend on it, needn't be a real glass's."}, "run_times": ["melt and quench on the learned potential PET-MAD-S 1.6, 6 runs (97 to 102 atoms): 2,800 to 5,956 s each on 4 vCPUs (AMD EPYC, Intel Xeon).", "r²SCAN+rVV10 relaxation in VASP, 6 runs (97 to 102 atoms): 196 to 438 s each on 16 vCPUs (AMD EPYC, Intel Xeon).", "r²SCAN response to a field in VASP, 4 runs (97 to 102 atoms): 472 to 1,230 s each on 16 vCPUs (AMD EPYC, Intel Xeon).", "r²SCAN+rVV10 force constants in VASP, 4 runs (97 to 102 atoms): 424 to 657 s each on 16 vCPUs (AMD EPYC).", "r²SCAN+rVV10 elastic constants in VASP, 6 runs (97 to 102 atoms): 547 to 957 s each on 16 vCPUs (AMD EPYC, Intel Xeon).", "HSE06 levels in VASP, 4 runs (97 to 102 atoms): 112 to 125 s each on 16 vCPUs (AMD EPYC).", "r²SCAN optical spectrum in VASP, 4 runs (97 to 102 atoms): 329 to 767 s each on 16 vCPUs (AMD EPYC, Intel Xeon)."]}